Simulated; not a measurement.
{"material": "Pd(111) on TiSi(210) (FeB structure)", "family": "metal films on ceramics with which they would react", "design": {"metal": "Pd(111)", "substrate": "TiSi(210)"}, "interface": "Pd(111) on TiSi(210) (FeB structure)", "metal_structure": "fcc", "model": "A clean film on a clean face, at 0 K. It is strained to a common cell with at least six of its atoms to a layer, and never to a smaller one or a multiple of that, even where the two lattices match, so it usually meets the face at many different sites. The work of adhesion is the work to part them, or twice the metal's surface energy if that is less. The contact angle follows from it by the Young–Dupré equation.", "method": "r²SCAN+rVV10 with PAW at 450 eV, in the DFT code. The learned potential PET-MAD searched for the face's reconstruction and the film's placing, and DFT relaxed the lowest that it found, with the ceramic's lower half held and the film's outer layers rigid. There is no dipole correction. Each material's crystal and surface energy, and an insulator's band edges, were calculated once beforehand, and aren't among this design's timed runs.", "check_against_measurements": {"summary": "This method failed its check. On 45 pairs that would react, changes in the work of adhesion were 1.3 J/m² from those of liquid drops, mostly read at second hand, where 0.45 was allowed and predicting none gives 0.94. Under half of the large changes had the right sign. The drops' works were divided by 0.78, for temperature. A real drop lies on the products of its reaction, while this film lies on the unreacted crystal. The angle was not scored, and the height and any barrier are unchecked.", "properties": {}}, "work_of_adhesion_J_per_m2": 3.78, "work_to_part_J_per_m2": 4.13, "work_to_part_before_sides_relax_J_per_m2": 4.35, "work_to_part_by_PET_MAD_J_per_m2": 3.71, "given_back_as_sides_relax_J_per_m2": {"film": 0.11, "ceramic": 0.11}, "contact_angle_degrees": 0, "metal_surface_energy_J_per_m2": 1.89, "ceramic_surface_energy_mean_of_both_faces_J_per_m2": 1.82, "first_layer_above_highest_ceramic_atom_angstrom": 1.72, "first_layer_to_nearest_ceramic_atom": {"Pd–Si": {"least_angstrom": 2.25, "mean_angstrom": 2.45, "film_atoms": 15, "film_atoms_near_the_least": 14, "near_means_within_angstrom": 0.35}, "Pd–Ti": {"least_angstrom": 2.37, "mean_angstrom": 2.69, "film_atoms": 15, "film_atoms_near_the_least": 8, "near_means_within_angstrom": 0.35}}, "in_the_top_angstrom_of_a_cell_of_the_bare_face": "4 Si and 4 Ti", "area_angstrom2": 97.0, "film_principal_strains": [0.0155, -0.0291], "angle_as_laid_between_film_shortest_in_plane_bond_and_face_shortest_repeat_degrees": 13.7, "k_mesh": [3, 3, 1], "crystals": ["TiSi is indexed in Pnma, with a = 6.490 Å, b = 3.627 Å, c = 4.982 Å, as DFT relaxed it. It started from the Materials Project's entry mp-7092, which PET-MAD relaxed first."], "structure_relaxed_by_PET_MAD": {"cell_angstrom": [[-9.734, 0.0, 0.0], [0.0, -9.964, 0.0], [0.0, 0.0, 27.871]], "elements": ["Si", "Si", "Si", "Si", "Ti", "Ti", "Ti", "Ti", "Ti", "Ti", "Ti", "Ti", "Si", "Si", "Si", "Si", "Si", "Si", "Si", "Si", "Ti", "Ti", "Ti", "Ti", "Ti", "Ti", "Ti", "Ti", "Si", "Si", "Si", "Si", "Si", "Si", "Si", "Si", "Ti", "Ti", "Ti", "Ti", "Ti", "Ti", "Ti", "Ti", "Si", "Si", "Si", "Si", "Si", "Si", "Si", "Si", "Ti", "Ti", "Ti", "Ti", "Ti", "Ti", "Ti", "Ti", "Si", "Si", "Si", "Si", "Pd", "Pd", "Pd", "Pd", "Pd", "Pd", "Pd", "Pd", "Pd", "Pd", "Pd", "Pd", "Pd", "Pd", "Pd", "Pd", "Pd", "Pd", "Pd", "Pd", "Pd", "Pd", "Pd", "Pd", "Pd", "Pd", "Pd", "Pd", "Pd", "Pd", "Pd", "Pd", "Pd", "Pd", "Pd", "Pd", "Pd", "Pd", "Pd", "Pd", "Pd", "Pd", "Pd", "Pd", "Pd", "Pd", "Pd", "Pd", "Pd", "Pd", "Pd", "Pd", "Pd", "Pd", "Pd", "Pd", "Pd", "Pd", "Pd", "Pd"], "positions_angstrom": [[-8.055, -4.233, 5.5], [-8.055, -9.215, 5.5], [-3.188, -3.242, 5.5], [-3.188, -8.224, 5.5], [-5.55, -4.381, 5.908], [-5.55, -9.362, 5.908], [-0.683, -3.094, 5.908], [-0.683, -8.076, 5.908], [-7.527, -1.845, 6.324], [-7.527, -6.827, 6.324], [-2.659, -0.648, 6.324], [-2.659, -5.629, 6.324], [-0.09, -0.666, 6.177], [-0.09, -5.647, 6.177], [-4.957, -1.827, 6.176], [-4.957, -6.809, 6.176], [-1.02, -4.307, 8.049], [-1.02, -9.289, 8.049], [-5.888, -3.167, 8.049], [-5.888, -8.148, 8.049], [-3.328, -3.128, 8.169], [-3.328, -8.11, 8.169], [-8.194, -4.345, 8.169], [-8.194, -9.326, 8.169], [-0.454, -1.851, 8.676], [-0.454, -6.833, 8.676], [-5.322, -0.64, 8.676], [-5.322, -5.622, 8.676], [-2.758, -0.722, 8.822], [-2.758, -5.704, 8.822], [-7.625, -1.769, 8.822], [-7.625, -6.751, 8.822], [-8.544, -3.241, 10.452], [-8.54, -8.233, 10.467], [-3.675, -4.226, 10.45], [-3.665, -9.209, 10.475], [-5.991, -3.106, 10.621], [-5.995, -8.101, 10.631], [-1.124, -4.37, 10.614], [-1.123, -9.349, 10.651], [-3.09, -1.834, 11.168], [-3.098, -6.82, 11.182], [-7.96, -0.663, 11.178], [-7.983, -5.637, 11.161], [-5.399, -0.661, 11.228], [-5.412, -5.652, 11.193], [-0.541, -1.825, 11.22], [-0.551, -6.839, 11.224], [-1.435, -3.171, 13.038], [-1.437, -8.165, 13.199], [-6.316, -4.305, 12.972], [-6.279, -9.286, 13.051], [-8.624, -3.123, 13.005], [-8.597, -8.099, 13.039], [-3.76, -4.32, 13.001], [-3.753, -9.286, 13.058], [-5.7, -1.908, 13.399], [-5.813, -6.841, 13.35], [-0.8, -0.68, 13.438], [-0.909, -5.594, 13.328], [-3.198, -1.785, 13.745], [-3.285, -6.694, 13.756], [-8.001, -0.712, 13.785], [-8.145, -5.598, 13.746], [-7.478, -6.635, 15.631], [-4.926, -5.823, 15.474], [-12.105, -5.17, 15.459], [-9.509, -4.531, 15.457], [-8.262, -9.176, 15.582], [-5.596, -8.556, 15.379], [-3.0, -7.928, 15.63], [-10.134, -7.203, 15.333], [-8.944, -11.872, 15.541], [-6.359, -11.142, 15.667], [-3.74, -10.49, 15.602], [-10.859, -9.814, 15.672], [-6.931, -3.857, 15.299], [-4.372, -13.14, 15.442], [-11.475, -12.505, 15.467], [-9.09, -6.049, 17.802], [-6.48, -5.372, 17.812], [-3.885, -4.712, 17.823], [-11.025, -4.066, 17.791], [-9.741, -8.676, 17.868], [-7.125, -8.068, 17.862], [-4.56, -7.363, 17.822], [-11.671, -6.695, 17.821], [-10.402, -11.388, 17.863], [-7.832, -10.713, 17.898], [-5.212, -10.031, 17.869], [-12.354, -9.379, 17.918], [-8.421, -13.376, 17.804], [-5.845, -12.718, 17.818], [-3.256, -12.048, 17.83], [-10.593, -5.566, 20.125], [-7.997, -4.902, 20.125], [-5.402, -4.238, 20.125], [-2.806, -3.574, 20.125], [-11.242, -8.223, 20.125], [-8.646, -7.559, 20.125], [-6.051, -6.895, 20.125], [-3.455, -6.231, 20.125], [-11.891, -10.88, 20.125], [-9.295, -10.216, 20.125], [-6.7, -9.552, 20.125], [-4.104, -8.888, 20.125], [-9.944, -12.873, 20.125], [-7.348, -12.209, 20.125], [-4.753, -11.545, 20.125], [-7.565, -6.452, 22.371], [-4.969, -5.788, 22.371], [-12.108, -5.124, 22.371], [-9.512, -4.459, 22.371], [-8.214, -9.109, 22.371], [-5.618, -8.445, 22.371], [-3.022, -7.78, 22.371], [-10.161, -7.116, 22.371], [-8.863, -11.766, 22.371], [-6.267, -11.102, 22.371], [-3.671, -10.438, 22.371], [-10.81, -9.773, 22.371], [-6.916, -3.795, 22.371], [-4.32, -13.094, 22.371], [-11.458, -12.43, 22.371]]}, "structure_relaxed_by_DFT": {"cell_angstrom": [[-9.734, 0.0, 0.0], [0.0, -9.964, 0.0], [0.0, 0.0, 27.871]], "elements": ["Si", "Si", "Si", "Si", "Ti", "Ti", "Ti", "Ti", "Ti", "Ti", "Ti", "Ti", "Si", "Si", "Si", "Si", "Si", "Si", "Si", "Si", "Ti", "Ti", "Ti", "Ti", "Ti", "Ti", "Ti", "Ti", "Si", "Si", "Si", "Si", "Si", "Si", "Si", "Si", "Ti", "Ti", "Ti", "Ti", "Ti", "Ti", "Ti", "Ti", "Si", "Si", "Si", "Si", "Si", "Si", "Si", "Si", "Ti", "Ti", "Ti", "Ti", "Ti", "Ti", "Ti", "Ti", "Si", "Si", "Si", "Si", "Pd", "Pd", "Pd", "Pd", "Pd", "Pd", "Pd", "Pd", "Pd", "Pd", "Pd", "Pd", "Pd", "Pd", "Pd", "Pd", "Pd", "Pd", "Pd", "Pd", "Pd", "Pd", "Pd", "Pd", "Pd", "Pd", "Pd", "Pd", "Pd", "Pd", "Pd", "Pd", "Pd", "Pd", "Pd", "Pd", "Pd", "Pd", "Pd", "Pd", "Pd", "Pd", "Pd", "Pd", "Pd", "Pd", "Pd", "Pd", "Pd", "Pd", "Pd", "Pd", "Pd", "Pd", "Pd", "Pd", "Pd", "Pd", "Pd", "Pd"], "positions_angstrom": [[-8.055, -4.233, 5.5], [-8.055, -9.215, 5.5], [-3.188, -3.242, 5.5], [-3.188, -8.224, 5.5], [-5.55, -4.381, 5.908], [-5.55, -9.362, 5.908], [-0.683, -3.094, 5.908], [-0.683, -8.076, 5.908], [-7.527, -1.845, 6.324], [-7.527, -6.827, 6.324], [-2.659, -0.648, 6.324], [-2.659, -5.629, 6.324], [-0.09, -0.666, 6.177], [-0.09, -5.647, 6.177], [-4.957, -1.827, 6.176], [-4.957, -6.809, 6.176], [-1.02, -4.307, 8.049], [-1.02, -9.289, 8.049], [-5.888, -3.167, 8.049], [-5.888, -8.148, 8.049], [-3.328, -3.128, 8.169], [-3.328, -8.11, 8.169], [-8.194, -4.345, 8.169], [-8.194, -9.326, 8.169], [-0.454, -1.851, 8.676], [-0.454, -6.833, 8.676], [-5.322, -0.64, 8.676], [-5.322, -5.622, 8.676], [-2.758, -0.722, 8.822], [-2.758, -5.704, 8.822], [-7.625, -1.769, 8.822], [-7.625, -6.751, 8.822], [-8.567, -3.228, 10.444], [-8.559, -8.22, 10.47], [-3.696, -4.239, 10.444], [-3.683, -9.218, 10.478], [-6.011, -3.106, 10.619], [-6.01, -8.102, 10.636], [-1.14, -4.361, 10.618], [-1.141, -9.331, 10.657], [-3.12, -1.841, 11.142], [-3.123, -6.826, 11.162], [-7.982, -0.652, 11.163], [-8.004, -5.625, 11.138], [-5.416, -0.672, 11.215], [-5.427, -5.666, 11.18], [-0.559, -1.802, 11.193], [-0.568, -6.822, 11.221], [-1.494, -3.162, 12.936], [-1.471, -8.148, 13.138], [-6.375, -4.297, 12.886], [-6.325, -9.279, 12.993], [-8.685, -3.113, 12.995], [-8.642, -8.091, 13.053], [-3.82, -4.319, 12.994], [-3.79, -9.286, 13.074], [-5.756, -1.908, 13.37], [-5.859, -6.83, 13.337], [-0.856, -0.66, 13.386], [-0.959, -5.579, 13.322], [-3.25, -1.792, 13.69], [-3.323, -6.681, 13.717], [-8.046, -0.729, 13.734], [-8.19, -5.588, 13.7], [-7.526, -6.672, 15.561], [-4.957, -5.869, 15.468], [-12.139, -5.226, 15.466], [-9.546, -4.584, 15.453], [-8.302, -9.215, 15.521], [-5.648, -8.584, 15.286], [-3.047, -7.977, 15.564], [-10.182, -7.235, 15.301], [-8.974, -11.913, 15.491], [-6.407, -11.18, 15.627], [-3.798, -10.533, 15.547], [-10.91, -9.846, 15.606], [-6.96, -3.896, 15.189], [-4.402, -13.178, 15.412], [-11.498, -12.556, 15.356], [-9.102, -6.068, 17.763], [-6.499, -5.388, 17.737], [-3.9, -4.729, 17.783], [-11.037, -4.073, 17.736], [-9.765, -8.697, 17.794], [-7.144, -8.083, 17.791], [-4.577, -7.388, 17.764], [-11.689, -6.726, 17.763], [-10.416, -11.399, 17.785], [-7.847, -10.723, 17.847], [-5.23, -10.045, 17.799], [-12.376, -9.397, 17.849], [-8.433, -13.384, 17.752], [-5.857, -12.739, 17.759], [-3.257, -12.064, 17.773], [-10.596, -5.561, 20.047], [-8.0, -4.897, 20.047], [-5.405, -4.232, 20.047], [-2.809, -3.568, 20.047], [-11.245, -8.218, 20.047], [-8.649, -7.554, 20.047], [-6.054, -6.889, 20.047], [-3.458, -6.225, 20.047], [-11.894, -10.875, 20.047], [-9.298, -10.211, 20.047], [-6.702, -9.546, 20.047], [-4.107, -8.882, 20.047], [-9.947, -12.868, 20.047], [-7.352, -12.203, 20.047], [-4.756, -11.539, 20.047], [-7.568, -6.446, 22.294], [-4.972, -5.782, 22.294], [-12.11, -5.118, 22.294], [-9.515, -4.454, 22.294], [-8.217, -9.104, 22.294], [-5.621, -8.439, 22.294], [-3.025, -7.775, 22.294], [-10.164, -7.111, 22.294], [-8.866, -11.76, 22.294], [-6.27, -11.096, 22.294], [-3.674, -10.432, 22.294], [-10.812, -9.768, 22.294], [-6.919, -3.79, 22.294], [-4.323, -13.089, 22.294], [-11.462, -12.425, 22.294]]}, "work_of_adhesion_is_capped": "The calculated work to part is larger than the metal's own work of cohesion, so the work of adhesion is the latter. The work to part is the interface's, and a margin of under about 0.1 J/m² doesn't settle which would break first.", "notes_on_the_results": {"warnings": ["The ceramic itself would cleave for less than the work of adhesion, at 3.64 J/m².", "By PET-MAD's energies of known phases, these two would react, by 0.44 eV an atom. This is their contact before any new phase has grown."]}, "run_times": ["search of a film's placings with PET-MAD (124 atoms): 111 s on 16 vCPUs (AMD EPYC).", "r²SCAN+rVV10 relaxation of a slab, 5 runs (60 to 124 atoms): 61 to 822 s each on 16 vCPUs (Intel Xeon)."]}